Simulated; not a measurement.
{"formula": "InSnSe3", "space_group": "P-31m", "property": "one free layer's structure and bands, and the energy to peel it off the crystal", "method": {"name": "r²SCAN+rVV10, with HSE06 for the gap that is marked so", "program": "dft", "known_error": "In our tests its exfoliation energies lay within the wide scatter of measurements for three crystals and 35% under the one measurement for a fourth, the gaps of 11 monolayers were on average a fifth narrower than tunnelling spectra give on a substrate (which itself narrows them), and the ionisation energies of three dichalcogenides were within 0.15 eV of the usual values on a substrate, so that with the narrow gaps their affinities came out 0.4 to 0.6 eV too large, while wide-gap BN's ionisation energy was 1.5 eV too small. Those tests were all without HSE06."}, "notes": ["The layer's other figures leave out spin–orbit coupling.", "The shortest contact between the crystal's layers is Se–Se.", "The layer was relaxed with about 14 Å of vacuum between its images, keeping its symmetry, and wasn't tested for distortions or unstable vibrations. Its cell is converged to about 0.3% by its stress, with any steps made between relaxations in fixed cells.", "The space group and the ground state are the bulk crystal's, as are the sizes of the errors in the later notes, though their warnings about the method hold for the layer too."], "caution": "Some of these results are doubtful; see the notes after them.", "structure": {"free_layer": {"layer_group_in_its_standard_setting": "p-31m", "cell": {"a": 6.791, "b": 6.791, "gamma": 120.0}, "columns": ["element", "x", "y", "height_Å"], "atoms": [["In", 0.3333, 0.6667, 0.0], ["In", 0.6667, 0.3333, 0.0], ["Sn", 0.0, 0.0, -1.347], ["Sn", 0.0, 0.0, 1.347], ["Se", 0.0, 0.3696, -1.803], ["Se", 0.3696, 0.0, -1.803], ["Se", 0.6304, 0.6304, -1.803], ["Se", 0.0, 0.6304, 1.803], ["Se", 0.3696, 0.3696, 1.803], ["Se", 0.6304, 0.0, 1.803]], "relaxed_in": "r²SCAN+rVV10"}, "bulk_crystal": {"cell": {"a": 6.791, "c": 6.957}, "sites": [["In", "2c", "1/3", "2/3", 0], ["Sn", "2e", 0, 0, 0.1935], ["Se", "6k", 0.3691, 0, 0.2595]], "relaxed_in": "r²SCAN+rVV10", "starting_structure": "a calculated one from the Alexandria database"}}, "values": {"exfoliation_energy_meV_per_Å2": 15.4, "exfoliation_energy_meV_per_atom": 61, "exfoliation_energy_from_a_better_stacking_meV_per_Å2": 18.7, "layer_band_gap_eV": 1.25, "layer_gap_is_direct": false, "layer_least_direct_gap_eV": 1.43, "layer_valence_top_at": "a point 0.7 of the way from Γ to M", "layer_conduction_bottom_at": "Γ", "layer_band_gap_hse06_eV": 1.62, "layer_band_gap_with_spin_orbit_eV": 1.25, "layer_ionisation_energy_eV": 5.96, "layer_electron_affinity_eV": 4.71, "layer_magnetic_order": "none", "layer_thickness_between_outermost_nuclei_Å": 3.61, "layer_strain_when_freed_percent": 0.0, "layer_spacing_in_the_crystal_Å": 6.96, "shortest_contact_between_layers_Å": 3.79}, "ground_state": {"method": "r²SCAN+rVV10", "program": "dft", "energy_above_hull_meV_per_atom": 84, "magnetic_order": "none"}, "notes_on_the_results": {"notes": ["By an estimate from runs of rigid layers, the crystal would gain 3.4 meV/Å² by sliding its layers to another stacking.", "Where the edges lie is less sure than the gap, since other valleys may come close.", "In HSE06, by the DFT code, at the same positions and without spin–orbit coupling, the layer's gap is 1.62 eV, indirect by 0.19 eV. The crystal's gap in HSE06 is 0.72 eV.", "In the DFT code's r²SCAN+rVV10, the layer's gap is 1.25 eV with spin–orbit coupling and 1.25 eV without.", "The remaining notes are on the crystal's structure and ground state.", "In r²SCAN+rVV10, a gap as narrow as this crystal's is often half the real one, or less."]}, "run_times": {"this_property": ["r²SCAN+rVV10 single point, 7 runs (10 atoms): from 14 s to 42 s (both of those: 150 k-points) on 4 vCPUs (Intel Xeon), summing to 2.5 min.", "r²SCAN+rVV10 single point (10 atoms, 150 k-points): 8 s on 16 vCPUs (Intel Xeon).", "r²SCAN+rVV10 relaxation in a fixed cell, 2 runs (10 atoms, 25 k-points, cell with vacuum): 7 s (5 steps) and 9 s (4 steps) on 16 vCPUs (Intel Xeon).", "r²SCAN+rVV10 single point with band energies, 4 runs (10 atoms, cell with vacuum): from 7 s (16 k-points, bands at 29 k-points) to 17 s (12 k-points, bands at 36 k-points) on 16 vCPUs, summing to 56 s.", "HSE06 single point with band energies (10 atoms, 32 k-points, bands at 2 k-points, cell with vacuum): 53 s on 32 vCPUs (Intel Xeon).", "HSE06 single point (10 atoms, 4×4×4 k-mesh): 12 s on 16 vCPUs (AMD EPYC).", "r²SCAN+rVV10+SOC single point with band energies (10 atoms, 12 k-points, bands at 10 k-points, cell with vacuum): 24 s on 16 vCPUs (Intel Xeon).", "Together these used 69 vCPU-minutes."]}}